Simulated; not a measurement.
{"defect": "a vacancy of O", "place": "2.3 Å into the amorphous SiO₂ from interface 3, the second interface of SiO₂ with HfO₂", "stack": "HfO₂/SiO₂ on Si(001)", "series": ["the O vacancy in a stack of HfO₂/SiO₂ on Si(001), by its depth at interface 3, the second interface of SiO₂ with HfO₂"], "model": "The clean cell has 289 atoms and is 10.9 × 10.9 Å in the plane. It repeats 16 Å of Si, 6 Å of amorphous SiO₂, 10 Å of amorphous HfO₂ and 6 Å of amorphous SiO₂, with no vacuum. The cell is a periodic stack of 16 Å of Si(001), at its own r²SCAN lattice in the plane, and 10 Å of amorphous HfO₂, of about 9.5 g/cm³, with 6 Å of amorphous SiO₂ between them on each side. The channel's two faces have 24 Si–O and 4 Si–H bonds, and 2 Si–Si between their own atoms. The film has just enough oxygen to close every shell. The learned potentials NEP89 and PET-MAD melted the film and cooled it over about 160 ps, with restraints that kept the faces' chosen bonds, the layers and a small dipole, and kept it from crystallising. It was chosen from several such quenches for a clean gap and a weak field in the channel, in r²SCAN. r²SCAN made and undid 24 defects in it, to let it settle, and relaxed its atoms and its period. A real interface has many local structures, and this is only one model.", "method": "Plane-wave PAW DFT in our DFT code, with waves that fade out about a cutoff of 510 eV and end at 561, the one k-point (¼, ¼, ¼) and 0.01 eV of Gaussian smearing. The meta-GGA r²SCAN and the screened hybrid HSE06 each relaxed all the atoms, at a fixed lattice. The learned potential PET-MAD, which knows no charge, relaxed 48 starts near this site and proposed 16 forms. Rough neutral single points, and then the relaxed states' orbitals, suggested which charges could be stable with the Fermi level between about -1.6 and 2.7 eV on HSE06's scale below. No charge past ±4 was tried, nor past ±2 in a cell that differs from the clean one only by an O atom or an added H. r²SCAN relaxed the likeliest forms, and some that were built by rule, with the charge +2, +1 or 0. In each charge that it held, it also relaxed any new form among the lowest two that another learned potential found from those forms and 32 or more distortions. That search had two rounds, whose starts and forms are counted together, repeats included. The second had more and other distortions, and handed up to twice as many forms to r²SCAN. In the end, in the model of the images, one Gaussian and its dipole were replaced, unless that gave a lower energy, by three Gaussian charges of either sign, at the defect's centre and 4 Å above and below it, which add up to its own and are fitted to the far atoms' potential. The forms were then ranked again. HSE06 relaxed the lowest of them and further starts, with the charge +2, +1 or 0. Each charge's lowest state was then solved again, in every functional, with a free spin and a search for lower electronic states. A charge counts only if it stays at the defect. Its periodic images are removed by this study's own solution of Komsa and Pasquarello's model, with a Gaussian charge and a fitted dipole between layers of calculated permittivity, lined up at the far atoms. As a check, HSE06 relaxed each state again in a cell of twice the area, without that search. A layer's band edges are calculated apart, in the same functional on a k-mesh, and lined up by the potential at its inner atoms. They are the bulk material's, and lack a thin layer's confinement, though a monolayer's are those of the lone sheet. A crystal's have r²SCAN's shift from spin–orbit coupling, which nothing else has, and a glass's lie in the tails of its bands. No energy has vibrations or temperature.", "known_errors": "Against 10 measured levels of dangling bonds at Si and SiC under SiO₂, HSE06 was 0.58 eV off on average (28% of the gap). That failed our check, as it did no better between like cases than predicting no change. On Si its +1/0 levels were on average 0.31 eV too low (28%), and its 0/−1 levels 0.13 eV too high (12%). On SiC those of a C adatom over a second-layer C, which may not be the measured centre, were 2.01 eV too high (62%). Against 46 measured levels of main-group defects in bulk crystals, placed in the middle of such stacks' channels, HSE06 gave a value for 43, and was 0.13 eV off on average (7% of the gap). That missed our marks, but beat predicting no change between like cases. Against 24 measured levels of transition metals placed likewise, HSE06 was 0.18 eV off on average (13% of the gap). That passed our check. Against 9 measured levels in insulators, which are less surely assigned, HSE06 gave a value for 7, and was 0.54 eV off on average (8% of the insulator's calculated gap), mostly too low. That missed our marks, but beat predicting no change between like cases. Against 36 measured valence offsets at insulators, HSE06 was 0.73 eV off on average (36% of their size), mostly too low. That missed our marks, but beat predicting no change between like cases. HSE06's isotropic hyperfine couplings were a median of 22% from 9 measured ones. That missed our marks, but beat predicting no change between like cases. This stack's HSE06 barrier for holes from Si into amorphous SiO₂, as a mean over its interfaces, is 0.61 eV (14%) under the median of 4 laboratories' measurements. This stack's HSE06 barrier for holes from amorphous HfO₂ into amorphous SiO₂, as a mean over its interfaces, is 0.54 eV (53%) under the median of 2 laboratories' measurements. This stack's HSE06 barrier for electrons from the valence edge of Si into amorphous SiO₂, as a mean over its interfaces, is 0.63 eV (15%) under the median of 2 laboratories' measurements. A 4×4 k-mesh moved r²SCAN's formation energies of seven defects by up to 0.03 eV (about 1%) in a stack on Si that is 12 Å wide, and a Si vacancy's by 0.18 eV (about 5%) in one of 11 Å. The search for forms had one round unless the method says two, and it can miss a lower one, above all in a glass. After one round, a harder search put some charge over 0.1 eV lower in r²SCAN in 18 of 70 random defects, by 0.55 eV on average (19% of those formation energies) and up to 1.3. After two, a third round did so in 8 of 50 others, by 0.47 eV on average (23% of those formation energies) and up to 1.0. A state with fewer than two unpaired electrons had our DFT code's light search for lower electronic states, and its standard one lowered none of 180 such states. In 139 defects, VASP's r²SCAN levels on the same structures differed by 0.02 eV on average (0.8% of the first layer's HSE06 gap).", "notes": ["In HSE06's charge +2 the stack has rebonded well beyond the defect, and an atom over 5 Å away has moved by over 1 Å. Its energy and levels include that rearrangement.", "In a cell of twice the area, charge +1 relaxed to other bonds, which is part of its change there.", "In HSE06's charge +2 the atoms that have moved or rebonded reach nearly or right across the cell, so that form may need its own periodic images. A cell of twice the area gave no check of it.", "The defect may have further levels in its own layer's wider gap, since a charge whose orbital lies in the bands of Si can't be kept on it here.", "At a level outside the gap of Si, one of the two charges would in time give its carrier to those bands. It stays at the defect here, since this thin cell's gap is wider or its own atoms hold it."], "conventions": "Edges, levels and orbitals count from each functional's own valence edge of Si, where that layer comes nearest to the defect. A formation energy has the Fermi level there, and exchanges atoms with O₂ molecules. Atoms keep their numbers in the clean stack. The near atoms' places count from the defect's centre, with z across the layers. Each is at its periodic image nearest that, so a bond may cross the cell's edge. An IAO charge is an atom's charge in our DFT code's intrinsic atomic orbitals. A distortion includes any shift of whole layers against each other, which so small a cell can exaggerate.", "the_site_in_the_clean_stack_in_HSE06": {"atoms": [{"atom": "O223", "bonds_angstrom": ["Si 1.631", "Si 1.631"], "bond_angles_degrees": [154.1], "iao_charge": -0.91}], "distances_between_its_neighbours_angstrom": [3.18]}, "band_edges_eV": {"HSE06": {"Si": {"valence": 0.0, "conduction": 1.13}, "amorphous HfO₂": {"valence": -3.22, "conduction": 2.34}, "amorphous SiO₂": {"valence": -3.82, "conduction": 3.65}}, "HISS": {"Si": {"valence": 0.0, "conduction": 1.41}, "amorphous HfO₂": {"valence": -3.63, "conduction": 2.73}, "amorphous SiO₂": {"valence": -4.34, "conduction": 4.2}}, "TASK": {"Si": {"valence": 0.0, "conduction": 1.0}, "amorphous HfO₂": {"valence": -2.97, "conduction": 2.35}, "amorphous SiO₂": {"valence": -3.6, "conduction": 4.9}}, "r²SCAN": {"Si": {"valence": 0.0, "conduction": 0.76}, "amorphous HfO₂": {"valence": -2.72, "conduction": 1.73}, "amorphous SiO₂": {"valence": -3.23, "conduction": 3.13}}, "G₀W₀ from HSE06, in the bulk crystal, on HSE06's scale, with no like correction to the defect's levels": {"known_error": "G₀W₀'s edges aren't shown to be better than the hybrids'. It has no vertex terms or vibrations, its gap of Si is 1.41 eV, or 26% over the 1.12 measured at room temperature, and a start from r²SCAN made seven crystals' gaps 6 to 15% narrower.", "Si": {"valence": -0.55, "conduction": 0.86}}}, "lowest held charges as the Fermi level rises through the gap of Si": {"HSE06": ["0"], "HISS": ["+2", "0"], "TASK": ["0"], "r²SCAN": ["0"]}, "charge_transition_levels": [{"charges": "+2/+1", "eV": {"HSE06": 0.84, "HISS": 1.03, "TASK": 0.02, "r²SCAN": 0.3}, "against Si": {"in the gap": ["HSE06", "HISS", "TASK", "r²SCAN"]}, "in_HSE06": {"both_charges_can_be_the_lowest": false, "mass_weighted_distortion_angstrom_root_u": 17.0, "that without the shift of the whole Si against the rest": 13.7, "note": "The two charges differ in their bonds, so the distortion and any relaxation energy include that rebonding, which may have a barrier.", "from the edges of Si, eV": {"over_valence": 0.84, "under_conduction": 0.29}, "from the edges of amorphous HfO₂, eV": {"over_valence": 4.06, "under_conduction": 1.5}, "from the edges of amorphous SiO₂, eV": {"over_valence": 4.66, "under_conduction": 2.81}}}, {"charges": "+2/0", "eV": {"HSE06": -0.14, "HISS": 0.07, "TASK": -0.78, "r²SCAN": -0.5}, "against Si": {"under the valence edge": ["HSE06", "TASK", "r²SCAN"], "in the gap": ["HISS"]}, "in_HSE06": {"both_charges_can_be_the_lowest": true, "mass_weighted_distortion_angstrom_root_u": 31.2, "note": "The two charges differ in their bonds, so the distortion and any relaxation energy include that rebonding, which may have a barrier.", "from the edges of Si, eV": {"over_valence": -0.14, "under_conduction": 1.26}, "from the edges of amorphous HfO₂, eV": {"over_valence": 3.08, "under_conduction": 2.48}, "from the edges of amorphous SiO₂, eV": {"over_valence": 3.68, "under_conduction": 3.79}}}, {"charges": "+1/0", "eV": {"HSE06": -1.12, "HISS": -0.89, "TASK": -1.57, "r²SCAN": -1.3}, "against Si": {"under the valence edge": ["HSE06", "HISS", "TASK", "r²SCAN"]}, "in_HSE06": {"both_charges_can_be_the_lowest": false, "mass_weighted_distortion_angstrom_root_u": 23.9, "note": "The two charges differ in their bonds, so the distortion and any relaxation energy include that rebonding, which may have a barrier.", "from the edges of Si, eV": {"over_valence": -1.12, "under_conduction": 2.24}, "from the edges of amorphous HfO₂, eV": {"over_valence": 2.1, "under_conduction": 3.45}, "from the edges of amorphous SiO₂, eV": {"over_valence": 2.71, "under_conduction": 4.77}, "eV in a cell of twice the area": -1.25}}], "U = E(q+1) + E(q−1) − 2E(q), in eV, by q": {"+1": {"HSE06": -1.96, "HISS": -1.92, "TASK": -1.59, "r²SCAN": -1.6}}, "charge_states": [{"charge": "+2", "formation_energy_eV": {"HSE06": 5.95, "HISS": 5.95, "r²SCAN": 6.87}, "in_HSE06": {"net_spin_moment_mu_B": 0, "atoms": [{"atom": "Si198", "bonds_angstrom": {"O280": 1.571, "O145": 1.633, "O288": 1.671, "O192": 1.704}, "bond_angles_degrees": [94.4, 105.3, 112.2, 113.0, 114.5, 115.4], "iao_charge": 1.74, "iao_charge_in_the_clean_stack": 1.77}, {"atom": "Si257", "bonds_angstrom": {"O177": 1.588, "O213": 1.597, "O117": 1.625, "O108": 1.768}, "bond_angles_degrees": [87.5, 102.0, 111.2, 111.7, 118.6, 123.9], "iao_charge": 1.82, "iao_charge_in_the_clean_stack": 1.83}, {"atom": "Hf123", "bonds_angstrom": {"O265": 2.011, "O261": 2.087, "O142": 2.097, "O218": 2.114, "O270": 2.169, "O247": 2.232}, "iao_charge": 1.61, "iao_charge_in_the_clean_stack": 1.61}, {"atom": "O193", "bonds_angstrom": {"Hf204": 1.95, "Hf174": 1.971}, "bond_angles_degrees": [130.6], "iao_charge": -0.74, "iao_charge_in_the_clean_stack": -0.78}, {"atom": "Hf136", "bonds_angstrom": {"O167": 1.916, "O226": 1.962, "O238": 2.053, "O165": 2.074, "O124": 2.21}, "iao_charge": 1.56, "iao_charge_in_the_clean_stack": 1.57}, {"atom": "O288", "bonds_angstrom": {"Si198": 1.671, "Hf204": 2.235, "Hf168": 2.516}, "bond_angles_degrees": [106.6, 121.3, 124.5], "iao_charge": -0.93, "iao_charge_in_the_clean_stack": -0.81}, {"atom": "Hf150", "bonds_angstrom": {"O247": 1.996, "O246": 2.05, "O218": 2.079, "O248": 2.092, "O261": 2.25, "O124": 2.364}, "iao_charge": 1.62, "iao_charge_in_the_clean_stack": 1.61}, {"atom": "O178", "bonds_angstrom": {"Si222": 1.584, "Hf250": 2.008}, "bond_angles_degrees": [125.3], "iao_charge": -0.87, "iao_charge_in_the_clean_stack": -0.89}], "distances_across_the_defect_angstrom": {"Si198–Si257": 6.15}, "new_bonds_angstrom": {"O108–Si257": 1.77, "O124–Hf150": 2.36, "Si198–O288": 1.67, "O261–Hf268": 2.44}, "broken_bonds_angstrom": {"Hf123–O193": 3.12, "Hf136–O288": 3.22, "Hf150–O178": 3.33, "Hf250–O258": 3.36}, "largest_move_of_a_host_atom_angstrom": {"within 5 Å": 1.89, "beyond": 1.03}, "included_correction_for_periodic_images_eV": 0.06, "near_atoms_angstrom": {"O117": [0.75, 0.18, 2.51], "Si257": [2.2, 0.55, 1.87], "O280": [-0.42, -0.79, -2.84], "O177": [2.42, 1.67, 0.76], "O209": [-1.81, -2.41, -0.67], "O192": [-0.82, 1.9, -2.43], "O112": [-1.68, -2.02, 2.18], "Si198": [-1.31, 0.45, -3.18], "O258": [2.85, -1.91, -0.76], "O213": [3.06, -0.76, 1.56], "Si228": [-1.95, -2.97, 0.88], "O145": [-2.77, 0.42, -2.44], "O161": [1.82, -3.07, 1.23], "Si131": [3.12, -2.21, 0.8], "Hf250": [0.6, -2.53, -3.18], "O178": [2.22, -1.34, -3.25], "Si222": [3.35, -1.26, -2.14], "Si7": [1.1, 0.6, 4.09], "Hf266": [-3.21, 2.35, -1.72], "O108": [2.53, 1.45, 3.36], "O288": [-1.44, 0.81, -4.81], "O248": [3.72, 1.34, -4.49], "Hf204": [-1.36, 3.04, -4.97], "O247": [1.04, 0.43, -6.1], "O226": [-4.7, -0.62, -4.29], "O165": [-2.38, -1.72, -5.91], "Hf168": [-0.61, -0.78, -6.57], "Hf150": [3.03, 0.19, -6.09], "O246": [3.12, -1.84, -6.33], "Hf136": [-4.05, -0.52, -6.14], "O261": [2.83, 2.32, -6.8], "O193": [-1.27, 3.43, -6.88], "O142": [-0.64, 0.66, -8.04], "Hf123": [1.15, 1.75, -7.9], "O167": [-5.08, -2.14, -6.25], "O124": [5.22, 0.92, -6.6], "O218": [2.62, 0.25, -8.13], "O238": [-3.47, 0.4, -7.87], "O270": [1.2, 3.92, -8.0], "Hf174": [-0.51, 4.97, -7.84], "O265": [1.45, 1.61, -9.88]}}}, {"charge": "+1", "formation_energy_eV": {"HSE06": 6.79, "HISS": 6.98, "r²SCAN": 7.17}, "in_HSE06": {"net_spin_moment_mu_B": 1, "atoms": [{"atom": "Si198", "bonds_angstrom": {"O280": 1.577, "O145": 1.631, "O288": 1.682, "O192": 1.692}, "bond_angles_degrees": [94.8, 105.6, 111.2, 111.9, 114.7, 116.2], "iao_charge": 1.73, "iao_charge_in_the_clean_stack": 1.77}, {"atom": "Si257", "bonds_angstrom": {"O177": 1.612, "O117": 1.63, "O213": 1.649}, "bond_angles_degrees": [106.6, 111.0, 111.0], "iao_charge": 1.37, "iao_charge_in_the_clean_stack": 1.83}, {"atom": "Hf123", "bonds_angstrom": {"O265": 2.023, "O261": 2.079, "O218": 2.083, "O142": 2.095, "O270": 2.179, "O247": 2.247}, "iao_charge": 1.59, "iao_charge_in_the_clean_stack": 1.61}, {"atom": "O193", "bonds_angstrom": {"Hf204": 1.952, "Hf174": 1.97}, "bond_angles_degrees": [131.0], "iao_charge": -0.74, "iao_charge_in_the_clean_stack": -0.78}, {"atom": "Hf136", "bonds_angstrom": {"O167": 1.945, "O226": 1.947, "O238": 2.066, "O124": 2.124, "O165": 2.13}, "iao_charge": 1.56, "iao_charge_in_the_clean_stack": 1.57}, {"atom": "O288", "bonds_angstrom": {"Si198": 1.682, "Hf204": 2.291, "Hf168": 2.553}, "bond_angles_degrees": [103.8, 119.7, 121.6], "iao_charge": -0.93, "iao_charge_in_the_clean_stack": -0.81}], "distances_across_the_defect_angstrom": {"Si198–Si257": 5.13}, "new_bonds_angstrom": {"O192–Hf204": 2.76, "Si198–O288": 1.68}, "broken_bonds_angstrom": {"Hf123–O193": 3.12, "Hf136–O288": 2.87}, "largest_move_of_a_host_atom_angstrom": {"within 5 Å": 1.88, "beyond": 0.91}, "hirshfeld_spins": {"Si257": 0.69}, "hyperfine_couplings_MHz": [{"atom": "Si257", "isotope": "Si-29", "isotropic": -1101.8, "principal_values": [-1215.7, -1045.0, -1044.6]}, {"atom": "O117", "isotope": "O-17", "isotropic": -98.1, "principal_values": [-113.9, -90.9, -89.6]}, {"atom": "O177", "isotope": "O-17", "isotropic": -83.7, "principal_values": [-100.4, -75.9, -74.8]}, {"atom": "O213", "isotope": "O-17", "isotropic": -47.8, "principal_values": [-74.3, -35.0, -34.0]}], "localised_orbitals": [{"eV": -0.98, "spin": "up", "filling": 1.0, "share_on_the_near_atoms": 0.66, "largest_shares": {"Si257": 0.44, "O213": 0.07}}, {"eV": 2.28, "spin": "down", "filling": 0.0, "share_on_the_near_atoms": 0.41, "largest_shares": {"Si257": 0.25, "Hf140": 0.07}}], "included_correction_for_periodic_images_eV": -0.17, "near_atoms_angstrom": {"Si257": [1.59, 0.29, 1.02], "O117": [0.79, 0.23, 2.44], "O280": [-0.35, -0.88, -2.85], "O177": [2.34, 1.7, 0.83], "O213": [2.75, -0.88, 0.95], "O209": [-1.81, -2.47, -0.68], "O192": [-0.83, 1.76, -2.51], "O112": [-1.74, -2.0, 2.11], "Si198": [-1.35, 0.3, -3.18], "O258": [2.51, -2.16, -1.31], "O145": [-2.75, 0.25, -2.35], "O161": [1.62, -3.21, 0.85], "Si131": [2.87, -2.36, 0.33], "Si228": [-2.07, -2.99, 0.87], "Hf250": [0.68, -2.61, -3.12], "Si7": [1.18, 0.83, 3.93], "Hf266": [-3.21, 2.21, -1.69], "O288": [-1.6, 0.61, -4.82], "Hf204": [-1.39, 2.89, -4.97], "O247": [0.94, 0.3, -5.95], "O226": [-4.56, -0.72, -4.2], "O165": [-2.33, -1.92, -5.92], "Hf168": [-0.62, -0.95, -6.58], "Hf136": [-3.94, -0.53, -6.04], "O261": [2.84, 2.06, -6.53], "O193": [-1.25, 3.31, -6.87], "Hf123": [1.22, 1.61, -7.75], "O142": [-0.56, 0.53, -8.01], "O167": [-5.03, -2.12, -6.21], "O218": [2.65, 0.1, -7.93], "O124": [-5.38, 0.98, -6.47], "O238": [-3.35, 0.3, -7.84], "O270": [1.3, 3.78, -7.88], "Hf174": [-0.42, 4.83, -7.8], "O265": [1.55, 1.51, -9.75]}}, "change of HSE06's formation energy in a cell of twice the area, eV": 0.09}, {"charge": "0", "formation_energy_eV": {"HSE06": 5.68, "HISS": 6.08, "r²SCAN": 5.86}, "in_HSE06": {"net_spin_moment_mu_B": 0, "atoms": [{"atom": "Si198", "bonds_angstrom": {"O280": 1.623, "O145": 1.632, "O192": 1.669, "Si257": 2.421}, "bond_angles_degrees": [94.7, 106.6, 108.5, 110.3, 113.1, 121.5], "iao_charge": 1.37, "iao_charge_in_the_clean_stack": 1.77}, {"atom": "Si257", "bonds_angstrom": {"O177": 1.618, "O117": 1.645, "O213": 1.653, "Si198": 2.421}, "bond_angles_degrees": [100.1, 106.1, 107.2, 107.4, 112.5, 122.0], "iao_charge": 1.36, "iao_charge_in_the_clean_stack": 1.83}, {"atom": "O145", "bonds_angstrom": {"Si198": 1.632, "Hf266": 1.994}, "bond_angles_degrees": [177.0], "iao_charge": -0.86, "iao_charge_in_the_clean_stack": -0.86}, {"atom": "Hf278", "bonds_angstrom": {"O157": 1.966, "O184": 2.014, "O235": 2.073, "O226": 2.076, "O191": 2.132, "O186": 2.161}, "iao_charge": 1.58, "iao_charge_in_the_clean_stack": 1.61}, {"atom": "O192", "bonds_angstrom": {"Si166": 1.627, "Si198": 1.669}, "bond_angles_degrees": [136.1], "iao_charge": -0.93, "iao_charge_in_the_clean_stack": -0.91}, {"atom": "Hf266", "bonds_angstrom": {"O155": 1.973, "O145": 1.994, "O184": 1.996, "O187": 2.035, "O219": 2.142}, "iao_charge": 1.66, "iao_charge_in_the_clean_stack": 1.65}], "distances_across_the_defect_angstrom": {"Si198–Si257": 2.42}, "new_bonds_angstrom": {"Hf126–O207": 2.26, "O162–Hf206": 2.49, "Si198–Si257": 2.42}, "broken_bonds_angstrom": {"O145–Hf278": 4.11, "O192–Hf266": 4.36}, "largest_move_of_a_host_atom_angstrom": {"within 5 Å": 1.92, "beyond": 1.7}, "included_correction_for_periodic_images_eV": 0.0, "near_atoms_angstrom": {"Si198": [0.12, 0.5, -1.24], "Si257": [1.37, 0.35, 0.83], "O145": [-1.33, 1.24, -1.31], "O280": [0.08, -0.9, -2.06], "O117": [0.62, 0.29, 2.3], "O213": [2.5, -0.86, 0.8], "O192": [1.21, 1.52, -1.98], "O177": [2.19, 1.74, 0.77], "O209": [-1.85, -2.39, -0.6], "O112": [-1.8, -1.96, 2.17], "O258": [2.56, -2.21, -1.38], "Si131": [2.79, -2.35, 0.27], "O161": [1.58, -3.25, 0.81], "Si228": [-2.14, -2.94, 0.91], "Hf250": [0.64, -2.53, -3.02], "Si7": [1.06, 0.83, 3.79], "Hf266": [-3.06, 2.23, -1.45], "O155": [-3.68, 1.81, 0.38], "Si166": [1.13, 2.87, -2.89], "O186": [3.98, 0.03, -1.92], "O157": [-4.52, -0.58, -0.17], "O235": [-3.79, -2.42, -2.38], "O219": [-2.75, 2.69, -3.52], "O184": [-4.68, 1.33, -2.19], "Hf278": [-4.88, -0.67, -2.1], "O191": [4.65, -2.12, -2.87], "O187": [-3.92, 4.06, -1.68], "O226": [-4.31, -0.74, -4.09]}}, "change of HSE06's formation energy in a cell of twice the area, eV": -0.04, "higher_forms_without_the_electronic_search": {"r²SCAN": [{"eV_higher": 0.28, "net_spin_moment_mu_B": 0, "new_bonds_angstrom": {"Si198–Si257": 2.55}, "broken_bonds_angstrom": {"O145–Hf278": 2.85}}, {"eV_higher": 2.45, "net_spin_moment_mu_B": 0, "new_bonds_angstrom": {"O192–Hf204": 2.51, "Si198–O288": 1.71}, "broken_bonds_angstrom": {"Hf123–O193": 3.07}}]}}], "to_add_to_HSE06's_formation_energies_eV": {"with O from amorphous SiO₂ that is in equilibrium with the element Si": -4.29}, "agreement_of_the_functionals": {"formation_energies_of_one_sign": "3 of 3"}, "run_times": ["r²SCAN relaxation in our DFT code, 12 runs (288 to 289 atoms): 156 to 1,379 s each on 16 vCPUs (AMD EPYC, AMD EPYC 9755, Intel Xeon, Intel Xeon 6975P-C).", "search of the defect's forms with the learned potential PET-MAD, 2 runs (288 atoms): 471 to 619 s each on 16 vCPUs (AMD EPYC).", "r²SCAN single point with a search for lower states in our DFT code, 4 runs (288 to 289 atoms): 184 to 354 s each on 32 vCPUs (AMD EPYC).", "r²SCAN rough single points on the proposed forms in our DFT code, 2 runs (288 atoms): 193 to 205 s each on 16 vCPUs (AMD EPYC).", "r²SCAN relaxation in our DFT code, 3 runs (288 to 289 atoms): 16 to 21 s each on one H100.", "relaxations with a learned potential, and not DFT, 6 runs (288 atoms): 5 to 15 s each on one shared H100.", "HSE06 relaxation in our DFT code, 4 runs (288 to 289 atoms): 481 to 1,947 s each on 32 vCPUs (AMD EPYC, Intel Xeon).", "HSE06 single point with a search for lower states in our DFT code, 4 runs (288 to 289 atoms): 65 to 74 s each on one H100.", "HISS single point with a search for lower states in our DFT code, 3 runs (288 atoms): 87 to 94 s each on one H100.", "HISS single point with a search for lower states in our DFT code (289 atoms): 100 s on one H200.", "TASK single point with a search for lower states in our DFT code, 3 runs (288 atoms): 20 to 22 s each on one H100.", "TASK single point with a search for lower states in our DFT code (289 atoms): 215 s on 32 vCPUs (AMD EPYC).", "HSE06 relaxation in our DFT code (578 atoms): 81 s on one H200.", "HSE06 relaxation in our DFT code, 3 runs (577 atoms): 74 to 208 s each on one H100."]}